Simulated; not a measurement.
{"title": "On fluorinated monoclinic HfO₂(-111), with 18.3 F per nm², Hacac hands one acac to one Hf atom, and leaves with one of the surface's halogen atoms", "sort": "barrier of a ligand exchange", "process": "A model of a step in thermal atomic layer etching. Materials and reagents are varied systematically, so this pair needn't be a known or workable etch.", "equation": "F* + Hacac → acac* + HF", "notation": "A star marks what is bound to the surface. Each gas is the one written molecule, though some would condense or form dimers, as those of Al and Ga do strongly. acac is acetylacetonate.", "surface": "fluorinated monoclinic HfO₂(-111), with 18.3 F per nm². The reacting atom is one of the top Hf atoms, chosen for its bonds to F. It starts with 5 F and 3 O as neighbours, of which 1 F is terminal. Only paths that hand the ligand to that atom were searched.", "series": [{"series": "On fluorides and fluorinated surfaces, Hacac hands one acac to a metal atom, and leaves with one of the surface's halogen atoms", "what_changes": "the surface", "here": "fluorinated monoclinic HfO₂(-111), with 18.3 F per nm²"}, {"series": "On surfaces of HfO₂ that end in a halide, Hacac hands one acac to a metal atom, and leaves with one of the surface's halogen atoms", "what_changes": "the face or the site", "here": "fluorinated monoclinic HfO₂(-111), with 18.3 F per nm²"}, {"series": "On fluorinated monoclinic HfO₂(-111), with 18.3 F per nm², a reagent hands one acac to one Hf atom, and leaves with one of the surface's halogen atoms", "what_changes": "the reagent", "here": "Hacac"}, {"series": "On fluorinated monoclinic HfO₂(-111), with 18.3 F per nm², HL hands one L to one Hf atom, and leaves with one of the surface's halogen atoms", "what_changes": "the ligand L", "here": "acac"}], "method": {"slab": "The slab was cut from the bulk crystal, with 3 trilayers, of which the lowest is held. Some of the top layer's O were each exchanged for two F, at places that were sought with the learned potential PET-MAD and ranked in r²SCAN+rVV10. That layer is an oxyfluoride, with about a quarter of the F below the surface. Its back has the same ending, which is held too. For this record DFT relaxed all but the 48 held atoms of the slab's 132 (Hf₃₆O₄₈F₄₈), in a periodic cell of 11.87 by 12.09 Å at 114° (1.31 nm²) that is 27.5 Å high.", "dft": "Plane-wave PAW DFT, with a cutoff of 570 eV (around which the plane waves fade out), the Γ point alone, Gaussian smearing of 0.02 eV and a dipole correction. Each gas is one molecule in a box, at the same cutoff. Structures were converged on r²SCAN+rVV10's own forces, to 0.03 eV/Å unless a doubt says otherwise, by our optimiser, in which a learned potential only chooses the next point. Each energy is then a single point with a search for lower electronic states, magnetic ones included. The values in HSE06-D3(BJ), rev-vdW-DF2, RPBE and ωB97M-V are such single points on r²SCAN+rVV10's structures, and not those methods' own minima or saddles. RPBE has no dispersion term, so can put a state that dispersion binds, as it does a large adsorbed molecule, far too high.", "search": "Paths were searched with the potential PET-MAD (PET-MAD-S 1.6, learned from r²SCAN without spin), with D3(BJ) added. From 30 choices of reacting atoms it relaxed 336 poses with the bonds half made, tried to climb from 57 of them to saddles, and drove the bonds from 30 other starts, and found 11 paths, repeats included. The choices were of these sorts: H goes to a terminal F of the same Hf atom; H goes to a terminal F that isn't bonded to that Hf atom; H goes to a bridging F of the same Hf atom; H goes to a bridging F that isn't bonded to that Hf atom. 2 of the lowest paths were then tried in the DFT run that was kept. A path, or another reaction altogether, may exist. Where a path's products lie above its saddle, it was ranked mostly by their energy in the potential.", "zero_point_terms": "They are harmonic, from the vibrations of 19 atoms at and around the reacting bonds, with all the others held.", "warnings": "The optimiser's points go through the program's interface for dynamics, which can warn of a trajectory's energy whenever the search jumps to an unrelated structure. A real change of electronic state at a given structure shows against its single point, and is then listed as a doubt."}, "known_errors": ["This sort missed our check against the temperatures at which chlorosilanes begin to exchange Cl for F on fluoride powders, which tests only an order. Over 14 cases, the path's highest point over the free reagent in r²SCAN+rVV10 put 16 of 22 like pairs (73%) in the measured order, where the mark was 75% and chance gives 50%. No other reagent or sort of surface was tested. Si(CH₃)₄, which doesn't react, lay above SiCl₄ on 5 of the 5 fluorides that have both values, where the mark was 5 of 6. No single step's measured barrier was found.", "A search with twice the effort and another seed led DFT to a highest saddle or a product over 0.1 eV lower in 8 of 28 repeated cases (by up to 1.19 eV), and to another sort of outcome in 3. On bare oxides alone, it found a lower one in 4 of 7. A finer k-mesh changed 14 cases' energies by 0.003 eV on average (0.4% of their mean size), and by at most 0.01.", "Molecules and crystals passed our check of the changes between like cases, against measured or tabulated enthalpies, which include the vibrations that these energies lack. r²SCAN+rVV10's mean errors, with their shares of the enthalpies' mean size, were 0.17 eV (5%) for 19 sublimations of halides, 0.10 eV (9%) for 13 gaseous dimers and adducts, 0.31 eV (33%) for 9 gas reactions that each exchange two to four F for Cl (half of it from InF₃ alone) and 0.33 eV (35%) for 4 reactions that form gaseous acetylacetonates. In the first two groups its values mostly lie above the enthalpies. On r²SCAN+rVV10's structures the four shares were 4, 8, 50 and 52% in HSE06-D3(BJ); 11, 10, 39 and 46% in rev-vdW-DF2; 43, 42, 41 and 53% in RPBE; 4, 5, 35 and 24% in ωB97M-V.", "Energies are electronic ones, extrapolated to no smearing, with no zero-point, thermal or entropy terms and no spin–orbit coupling. They hold for this slab and coverage, and the slab's size wasn't varied for this case.", "No deeper bound state was searched for in this case."], "reacting_bonds": {"where_the_product's_search_began": "H goes to a bridging F that isn't bonded to that Hf atom", "bonds_to_form": ["O140–Hf112", "H133–F126"], "bonds_to_break": ["H133–O140"], "bonds_free_to_break_or_stay": ["F126–Hf105", "F126–Hf108"]}, "outcome": "No path for this step was found, so the barrier is unknown. The search ended thus: “The search hadn't ended after 540 DFT calculations.” The product is the lowest that a separate search with the potential found, relaxed by DFT.", "values": [{"quantity": "barrier", "definition": "No path was found.", "eV": null}, {"quantity": "adsorption energy", "definition": "The energy of the adsorbed complex less that of the reactants apart. It's negative where the gas binds, before it reacts. Only places near the reacting sites were searched.", "eV": {"r²SCAN+rVV10": -1.44, "HSE06-D3(BJ)": -1.48, "rev-vdW-DF2": -1.15, "RPBE": 0.11, "ωB97M-V": -1.52}, "agreement": "The slab's 4 methods with dispersion agree on the sign, and span 0.37 eV, or 26% of r²SCAN+rVV10's value. RPBE, without dispersion, has the opposite sign to r²SCAN+rVV10.", "zero_point_term_to_add_eV": {"r²SCAN+rVV10": 0.08}}, {"quantity": "reaction energy", "definition": "The energy of the products apart less that of the reactants apart. It's negative where the step releases energy.", "eV": {"r²SCAN+rVV10": -0.54, "HSE06-D3(BJ)": -0.63, "rev-vdW-DF2": -0.31, "RPBE": 0.92, "ωB97M-V": -0.74}, "agreement": "The slab's 4 methods with dispersion agree on the sign, and span 0.43 eV, or 80% of r²SCAN+rVV10's value. RPBE, without dispersion, has the opposite sign to r²SCAN+rVV10.", "zero_point_term_to_add_eV": {"r²SCAN+rVV10": -0.05}}], "states": {"about": "All of these are r²SCAN+rVV10's, unless a key names another method. An atom's number is its place in the cell, and a bonded neighbour is any atom within about 1.3 times the sum of the covalent radii, which at a saddle can be a mere contact. Energies count from the surface before the step, with any arriving gas far away. Stiff vibrations are the harmonic ones above 1300 cm⁻¹, of the atoms around the reacting bonds alone. A slab's gap and edges are those of the whole thin slab at its k-points, surface states and underside included, so they aren't the material's own. Where a molecule has no bound empty level, its LUMO is a state of its box. The dipole is the whole cell's, and is positive where its positive end is on top.", "in_order": [{"state": "the surface before the step", "is": "a minimum", "lengths_Å": {"F126–Hf105": 2.0, "F126–Hf108": 2.35}, "bonded_neighbours_Å": {"Hf105": "O111 1.96, O84 1.98, O93 2.22, F126 2.00, F116 2.05, F96 2.14, F102 2.34", "Hf108": "F129 1.89, F123 2.04, F102 2.18, F96 2.28, F126 2.35, O110 2.14, O92 2.20, O81 2.45, O90 2.58", "Hf112": "F131 1.89, F102 2.18, F119 2.21, F122 2.32, F116 2.42, O109 2.02, O89 2.15, O86 2.17", "F126": "Hf105 2.00, Hf108 2.35"}, "bader_charges_e": {"Hf105": 2.77, "Hf108": 2.82, "Hf112": 2.82, "F126": -0.72}, "gap_eV": {"r²SCAN+rVV10": 5.26, "HSE06-D3(BJ)": 6.45}, "band_edges_from_the_vacuum_eV": {"r²SCAN+rVV10": {"highest_filled": -9.73, "lowest_empty": -4.48}, "HSE06-D3(BJ)": {"highest_filled": -10.62, "lowest_empty": -4.17}}, "dipole_e_Å": 0.02}, {"state": "the arriving gas", "is": "a molecule of C₅H₈O₂", "lengths_Å": {"H133–O140": 1.03}, "bonded_neighbours_Å": {"H133": "O140 1.03", "O140": "H133 1.03, C138 1.31"}, "bader_charges_e": {"H133": 0.64, "O140": -1.2}, "homo_lumo_gap_eV": {"r²SCAN+rVV10": 4.08, "HSE06-D3(BJ)": 4.96}}, {"state": "the adsorbed complex", "is": "a minimum off the path, the lowest that was found with the gas whole, which may lie at another site", "energy_eV": -1.44, "lengths_Å": {"H133–O140": 0.98, "O134–Hf104": 2.11, "H133–F127": 1.81}, "bonded_neighbours_Å": {"Hf104": "O109 1.96, O134 2.11, O83 2.11, O91 2.27, F117 2.07, F94 2.10, F125 2.14, F101 2.50", "F127": "Hf107 1.93", "H133": "O140 0.98", "O134": "C135 1.29, Hf104 2.11", "O140": "H133 0.98, C138 1.30"}, "bader_charges_e": {"Hf104": 2.81, "F127": -0.71, "H133": 0.66, "O134": -1.27, "O140": -1.17, "sum over the atoms from the gas": 0.17}, "gap_eV": {"r²SCAN+rVV10": 3.67, "HSE06-D3(BJ)": 4.51}, "dipole_e_Å": 0.99, "other_bonds_since_the_reactants": "Hf104–O134 and Hf105–F128 formed, and Hf107–F124 parted"}, {"state": "the surface after the step", "is": "a minimum", "lengths_Å": {"O140–Hf112": 2.05}, "bonded_neighbours_Å": {"Hf105": "O111 1.99, O134 2.02, O84 2.06, O93 2.18, F116 2.04, F96 2.14, F102 2.26", "Hf108": "F129 1.90, F123 2.12, F96 2.17, F102 2.28, O92 2.12, O110 2.12, O81 2.28, O90 2.28", "Hf112": "O140 2.05, O86 2.10, O109 2.10, O89 2.15, F131 2.12, F122 2.20, F102 2.25, F119 2.29", "O140": "C138 1.27, Hf112 2.05"}, "bader_charges_e": {"Hf105": 2.79, "Hf108": 2.8, "Hf112": 2.83, "O140": -1.25}, "gap_eV": {"r²SCAN+rVV10": 3.63, "HSE06-D3(BJ)": 4.44}, "band_edges_from_the_vacuum_eV": {"r²SCAN+rVV10": {"highest_filled": -6.78, "lowest_empty": -3.16}, "HSE06-D3(BJ)": {"highest_filled": -7.26, "lowest_empty": -2.82}}, "dipole_e_Å": 1.13, "other_bonds_since_the_reactants": "Hf104–F127, Hf104–F131 and Hf105–O134 formed"}, {"state": "the leaving gas", "is": "a molecule of HF", "lengths_Å": {"H133–F126": 0.92}, "stiff_vibrations_per_cm": [4093], "bonded_neighbours_Å": {"F126": "H133 0.92", "H133": "F126 0.92"}, "bader_charges_e": {"F126": -0.72, "H133": 0.72}, "homo_lumo_gap_eV": {"r²SCAN+rVV10": 9.74, "HSE06-D3(BJ)": 10.74}}]}, "structures": {"about": "Positions in Å of the reacting groups and the atoms that hold them, with the vacuum along +z. The minima and saddles are r²SCAN+rVV10's. The slab is periodic in its plane, so two bonded atoms may be printed a cell apart.", "the surface before the step": "O84 -1.17 6.54 12.64; O93 -3.24 7.30 13.86; F96 0.83 7.40 13.94; F102 -0.11 4.89 14.31; Hf105 -1.16 6.96 14.57; Hf108 1.91 5.58 14.77; O111 -1.60 8.83 14.97; Hf112 -1.41 3.30 15.03; F116 -2.35 5.50 15.38; F126 0.17 6.54 16.01", "the surface after the step": "O84 -1.18 6.57 12.67; O93 -3.29 7.30 13.82; F96 0.73 7.27 14.31; F102 -0.19 4.96 14.48; Hf105 -1.34 6.89 14.70; Hf108 2.00 5.54 14.59; O111 -1.71 8.82 14.97; Hf112 -1.42 3.14 14.97; F116 -2.68 5.60 15.54; O134 -0.52 6.76 16.54; C135 -0.25 6.64 17.79; C136 0.25 7.87 18.45; C137 -0.37 5.44 18.50; C138 -0.72 4.19 17.98; C139 -0.62 2.96 18.81; O140 -1.14 4.04 16.79; H141 0.34 7.76 19.53; H142 -0.39 8.72 18.21; H143 1.24 8.10 18.04; H144 -0.08 5.47 19.54; H145 0.13 2.31 18.35; H146 -1.56 2.42 18.79; H147 -0.33 3.18 19.84"}, "run_times": ["search for a molecule's low forms with the learned potential OrbMol-v2, 2 runs (2 to 15 atoms): 16 to 105 s each on 8 vCPUs (AMD EPYC).", "search for the step's paths with the learned potential PET-MAD and D3(BJ), 2 runs (147 atoms): 6,270 to 10,970 s each on 16 vCPUs (AMD EPYC).", "r²SCAN+rVV10 relaxation, with the learned potential PET-MAD choosing the steps, 13 runs (132 to 147 atoms): 49 to 227 s each on 16 vCPUs (AMD EPYC).", "r²SCAN+rVV10 single point, with a search for lower electronic states, 13 runs (132 to 147 atoms): 105 to 255 s each on 16 vCPUs (AMD EPYC, Intel Xeon).", "r²SCAN+rVV10 relaxation of a molecule in the DFT code, with the learned potential PET-MAD choosing the steps, 3 runs (2 to 15 atoms): 15 to 29 s each on 8 vCPUs (AMD EPYC).", "r²SCAN+rVV10 single point of a molecule in the DFT code, with a search for lower electronic states, 5 runs (2 to 15 atoms): 14 to 48 s each on 8 vCPUs (AMD EPYC).", "r²SCAN+rVV10 search for saddles and their ends in the DFT code, with the learned potential PET-MAD choosing the steps, 2 runs (147 atoms): 13,061 to 17,096 s each on 16 vCPUs (AMD EPYC).", "search for the lowest product with the learned potential PET-MAD and D3(BJ) (147 atoms): 892 s on 16 vCPUs (AMD EPYC).", "rev-vdW-DF2 single point of a molecule in the DFT code, with a search for lower electronic states, 4 runs (2 to 15 atoms): 14 to 31 s each on 8 vCPUs (AMD EPYC).", "RPBE single point of a molecule in the DFT code, with a search for lower electronic states, 4 runs (2 to 15 atoms): 8 to 18 s each on 8 vCPUs (AMD EPYC).", "HSE06-D3(BJ) single point of a molecule in the DFT code, with a search for lower electronic states, 3 runs (2 to 15 atoms): 13 to 35 s each on 8 vCPUs (AMD EPYC).", "ωB97M-V single point of a molecule in the DFT code, with a search for lower electronic states, 3 runs (2 to 15 atoms): 36 to 111 s each on 8 vCPUs (AMD EPYC).", "rev-vdW-DF2 single point, with a search for lower electronic states, 6 runs (132 to 147 atoms): 56 to 140 s each on 16 vCPUs (AMD EPYC).", "RPBE single point, with a search for lower electronic states, 6 runs (132 to 147 atoms): 46 to 119 s each on 16 vCPUs (AMD EPYC).", "HSE06-D3(BJ) single point, with a search for lower electronic states, 3 runs (132 to 145 atoms): 24 to 28 s each on one H200.", "ωB97M-V single point, with a search for lower electronic states, 2 runs (132 atoms): 51 to 54 s each on one H200.", "HSE06-D3(BJ) single point, with a search for lower electronic states (145 atoms): 25 s on one H100.", "ωB97M-V single point, with a search for lower electronic states, 2 runs (145 atoms): 67 to 73 s each on one H100.", "r²SCAN+rVV10 force constants by finite differences in the DFT code, 4 runs (132 to 147 atoms): 237 to 2,456 s each on 16 vCPUs (AMD EPYC, Intel Xeon).", "r²SCAN+rVV10 force constants by finite differences in the DFT code, 2 runs (2 to 15 atoms): 41 to 389 s each on 8 vCPUs (AMD EPYC).", "HSE06-D3(BJ) single point, with a search for lower electronic states, 2 runs (147 atoms): 1,045 to 1,400 s each on 16 vCPUs (AMD EPYC, Intel Xeon).", "ωB97M-V single point, with a search for lower electronic states, 2 runs (147 atoms): 2,946 to 3,260 s each on 16 vCPUs (AMD EPYC).", "search for low forms with the learned potential PET-MAD and D3(BJ) (145 atoms): 2,433 s on 16 vCPUs (AMD EPYC).", "r²SCAN+rVV10 relaxation of a molecule in the DFT code, with the learned potential OrbMol-v2 choosing the steps, 2 runs (2 to 15 atoms): 12 to 28 s each on 16 vCPUs (AMD EPYC).", "HSE06-D3(BJ) single point of a molecule in the DFT code, with a search for lower electronic states (15 atoms): 13 s on one H200.", "ωB97M-V single point of a molecule in the DFT code, with a search for lower electronic states (15 atoms): 21 s on one H200."]}